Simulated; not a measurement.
{"formula": "Cs2Sn(NH2)6", "space_group": "P-3", "property": "refractive index and optical absorption", "method": {"name": "r²SCAN+rVV10 by independent particles, moved to HSE06's gap, without excitons, local fields, phonons or spin–orbit coupling", "program": "dft", "known_error": "In our tests on 54 crystals with direct gaps over 1.2 eV, it missed the refractive index measured below the gap by 3% on average, while Abbe numbers were about a quarter too high, and absorption near the edge was often only half the measured."}, "notes": ["Local fields would lower the index and the absorption most for light polarised perpendicular to its layers. In our tests on four layered semiconductors, that index less the one within the layers was 0.2 to 0.6 too high, so a large birefringence may be half the real one, and a small one many times too small or of the wrong sign.", "The remaining notes are on the crystal's structure and ground state.", "The gap in r²SCAN+rVV10 is typically 20 to 30% too narrow, by our tests."], "values": {"refractive_index_at_long_wavelengths": 1.74, "electronic_permittivity": 3.04, "refractive_index_at_589_nm": 1.77, "refractive_index_at_589_nm_by_polarisation": {"across c": 1.79, "along c": 1.74}, "birefringence_at_long_wavelengths": 0.04, "birefringence_at_589_nm": 0.049, "abbe_number": 37, "onset_of_direct_absorption_at_1_per_μm_eV": 4.63, "onset_above_band_gap_eV": 0.39, "onset_of_direct_absorption_at_10_per_μm_eV": 5.85, "direct_absorption_at_589_nm_per_μm": 0, "efficiency_of_an_ideal_solar_cell_0.5_μm_thick_by_direct_absorption_percent": 0.0}, "structure": {"cell": {"a": 6.869, "c": 5.554}, "sites": [["Cs", "2d", "1/3", "2/3", 0.2402], ["Sn", "1a", 0, 0, 0], ["N", "6g", 0.1071, 0.3028, 0.7824], ["H", "6g", 0.0682, 0.2584, 0.6064], ["H", "6g", 0.1269, 0.7226, 0.7853]], "relaxed_in": "r²SCAN+rVV10", "starting_structure": "a calculated one from the Materials Project"}, "ground_state": {"method": "r²SCAN+rVV10", "program": "dft", "energy_above_hull_meV_per_atom": 0, "magnetic_order": "none"}, "notes_on_the_results": {"notes": ["Every transition is moved up by 0.88 eV, which makes the least direct gap 4.25 eV, as in HSE06. That is also its band gap.", "The transition across r²SCAN+rVV10's least direct gap, at Γ, is forbidden or nearly so: its Kane energy 2|p|²/m is under 0.01 eV. The first transition at that point whose mean Kane energy is 1 eV or more lies 0.38 eV higher.", "Direct absorption that is under 1 per μm, but can still matter in a thick piece, begins at the least direct gap of 4.25 eV.", "Some polarisation reaches 1 per μm at 4.62 eV, and at 5.48 eV all of them do, a spread of 0.86 eV. By axis, it is first reached at 4.62 eV across c and 5.48 eV along c.", "Up to 11 eV, the mean ε₂, smoothed, has peaks of 2.2 at 6.5 eV, 2.6 at 8.9 eV and 2.5 at 10.7 eV.", "The onsets share the error of HSE06's gap. In our tests on crystals other than halides to which it gave 4 to 6 eV, HSE06 missed 14 measured band gaps by 0.4 eV on average, nearly always too narrow, and 28 edges of absorption by as much, either way."]}, "run_times": {"this_property": ["HSE06 single point with band energies (21 atoms, 36 k-points, bands at 2 k-points): 12 s on 16 vCPUs (AMD EPYC).", "r²SCAN+rVV10 single point with independent-particle optics, 2 runs (21 atoms, 80 k-points): 19 s (1 k-point for the optics, 31 empty bands) and 8.3 min (54 empty bands) on 4 vCPUs (AMD EPYC).", "Together these used 38 vCPU-minutes."]}}